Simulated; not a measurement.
{"formula": "Sr4MgFe3O12", "space_group": "Im-3m", "property": "magnetic ground state among collinear orders", "method": {"name": "r²SCAN", "program": "dft", "known_error": "On oxides and halides that come out as metals without a U in our tests, it told rightly whether a magnet has a net moment or is an antiferromagnet in 25 of 44, and gave moments to 32 of 38 that have no magnetic order. Its competing phases and elements may have used any of our builds. Put on one zero, their energies agreed within 0.13 meV per atom in nine of ten, but about one magnetic run in fifty ended in another state."}, "notes": ["The moments are spins alone, and a site's is that within a sphere whose radius is about 0.4 of its atom's shortest bond.", "A label such as O1 counts that element's sites, in the structure's order.", "Moments that are too large can reverse the polarisation's sign, as they do in iron.", "In our tests r²SCAN made most magnetic metals' net moments too large, a few by over half. A weak moment can be several times too large, and even a large one may not be real.", "Without a U, r²SCAN can turn an insulating oxide or halide with moments into a metal."], "caution": "Some of these results are doubtful; see the notes after them.", "values": {"magnetic_order": "ferromagnetic", "kind_of_order_is_decided_in_this_method": true, "net_moment_μB_per_formula_unit": 10.26, "magnetisation_T": 0.53, "site_moments_μB": {"Fe": 2.64, "O1": 0.07, "O2": 0.13}, "spin_polarisation_at_fermi_level_percent": -31, "list_of_orders": [{"order": "parallel spins", "energy_meV_per_magnetic_atom": 0}, {"order": "spins opposed in 1/6 of the Fe–Fe pairs at 3.83 Å and 1/3 at 5.42 Å", "energy_meV_per_magnetic_atom": 32}, {"order": "spins opposed in 1/3 of the Fe–Fe pairs at 3.83 Å and 2/3 at 5.42 Å", "energy_meV_per_magnetic_atom": 43}, {"order": "spins opposed in 1/3 of the Fe–Fe pairs at 3.83 Å and half at 5.42 Å", "energy_meV_per_magnetic_atom": 68}, {"order": "spins opposed in all of the Fe–Fe pairs at 3.83 Å and none at 5.42 Å", "energy_meV_per_magnetic_atom": 198}]}, "structure": {"cell": {"a": 7.665}, "sites": [["Sr", "8c", 0.25, 0.25, 0.25], ["Mg", "2a", 0, 0, 0], ["Fe", "6b", 0, 0.5, 0.5], ["O", "12d", 0.25, 0, 0.5], ["O", "12e", 0.2659, 0, 0]], "relaxed_in": "r²SCAN", "starting_structure": "a calculated one from the Alexandria database"}, "ground_state": {"method": "r²SCAN", "program": "dft", "energy_above_hull_meV_per_atom": 0}, "notes_on_the_results": {"notes": ["By their coarse meshes of k-points, the list's energies can be several meV off.", "The polarisation is averaged over about 0.1 eV, and is negative since it favours the minority spin.", "The pairs that O bridges at over 140° are Fe–O–Fe at 3.83 Å (180°).", "This is the lowest state found from 11 collinear starts. The list's distances and energies, per Fe, are from rougher runs with fewer k-points, on the structure relaxed from parallel spins. With the full k-points, and relaxed only where that promised a gain, the best other state of short period (spins opposed in 1/3 of the pairs at 3.83 Å and 2/3 at 5.42 Å) lies 40 meV per Fe higher. An order that turns over less often, as with two layers up and two down, or unevenly, as with one spin in four, lies closer to parallel spins, at +32 meV per Fe in the rougher runs, but isn't counted as the best other state. The list leaves out further states, from +105 up.", "It isn't a half-metal: the minority spin has a gap of 0.69 eV, but the Fermi level lies 0.06 eV below it."]}}